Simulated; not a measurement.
{"material": "amorphous In₆₃Ga₂₉Sn₈ oxide", "nominal_atomic_percent": {"Ga": 11.42, "In": 24.8, "O": 60.63, "Sn": 3.15}, "how_its_cells_were_made": "The learned potential PET-MAD-S 1.6 cooled 6 melts of about 100 atoms (starting temperature 3400 to 3900 K) at 75 to 230 K/ps, with its pressure corrected to DFT's, to 45% of their starting temperature, and then to 300 K in a few ps. VASP, in r²SCAN+rVV10 without spin, then relaxed each glass's atoms and volume at 0 K. Springs kept the hot anions from pairing. So fast a quench leaves more disorder than a real glass has, and the composition may really crystallise or unmix.", "cell": "Number 2 of 6. One cell's values scatter about the glass's.", "atoms_in_the_cell": {"Ga": 12, "In": 24, "O": 60, "Sn": 3}, "structure": {"method": "A learned potential's quench, last relaxed in r²SCAN+rVV10 by our DFT code.", "cubic_cell_side_angstrom": 10.784, "positions_angstrom": {"Ga": [[6.86, 1.43, 5.94], [10.12, 1.49, 1.7], [4.8, 6.23, 3.37], [1.39, 3.67, 8.6], [10.18, 5.3, 3.3], [1.58, 2.19, 5.82], [1.88, 10.67, 3.28], [7.9, 10.55, 1.76], [9.55, 0.23, 4.44], [4.41, 4.51, 9.41], [4.77, 7.22, 10.4], [4.71, 3.98, 1.37]], "In": [[3.38, 9.94, 6.07], [7.31, 2.14, 10.19], [7.63, 6.01, 5.01], [6.33, 9.79, 9.84], [1.51, 0.29, 8.59], [7.35, 4.35, 7.82], [2.54, 1.72, 0.43], [4.98, 9.63, 2.19], [7.53, 7.38, 1.79], [10.26, 8.44, 3.04], [9.06, 7.01, 9.24], [4.42, 1.83, 4.25], [2.02, 3.49, 3.17], [2.31, 7.32, 3.75], [9.22, 9.18, 6.88], [4.55, 1.68, 8.25], [7.32, 3.2, 2.71], [1.92, 8.96, 0.6], [1.93, 5.67, 0.7], [0.2, 5.77, 6.22], [5.88, 7.28, 7.44], [6.49, 9.19, 4.89], [1.54, 7.52, 8.47], [9.53, 3.21, 5.63]], "O": [[6.25, 2.96, 0.96], [2.3, 9.26, 7.8], [7.91, 10.73, 5.65], [0.61, 5.02, 9.73], [5.07, 8.41, 9.04], [1.13, 2.17, 9.55], [10.56, 1.45, 5.36], [2.97, 10.44, 1.73], [2.82, 7.3, 10.4], [1.13, 7.72, 2.0], [8.99, 0.71, 0.28], [5.11, 5.5, 0.09], [7.91, 2.62, 6.79], [0.1, 10.61, 2.76], [8.68, 1.05, 2.96], [6.51, 0.78, 8.83], [9.01, 5.14, 6.43], [2.12, 9.3, 4.5], [5.95, 8.19, 0.7], [0.9, 10.57, 10.66], [1.0, 2.24, 1.73], [3.21, 3.87, 0.04], [4.01, 7.75, 2.53], [5.02, 8.73, 6.25], [0.37, 4.05, 4.35], [9.9, 9.28, 4.89], [5.96, 5.22, 6.27], [8.96, 6.77, 3.16], [2.5, 0.99, 6.88], [2.88, 5.32, 2.52], [0.4, 6.67, 4.35], [10.26, 10.43, 8.22], [6.29, 0.09, 0.88], [3.75, 6.32, 4.94], [5.08, 1.19, 6.33], [0.17, 5.0, 1.64], [5.77, 3.35, 8.91], [7.27, 6.25, 8.62], [3.25, 3.61, 8.07], [5.64, 4.71, 2.81], [9.06, 3.07, 1.4], [10.33, 7.37, 7.52], [4.74, 10.48, 4.11], [7.11, 9.37, 2.94], [2.26, 1.43, 4.18], [0.62, 3.48, 6.91], [3.14, 3.48, 5.26], [9.02, 9.05, 1.22], [7.64, 7.88, 6.2], [4.34, 5.97, 8.23], [0.12, 8.05, 10.04], [8.67, 6.14, 0.33], [8.23, 8.99, 9.19], [6.44, 2.21, 4.28], [8.67, 3.59, 9.43], [8.57, 4.33, 3.95], [6.39, 7.11, 3.78], [1.98, 5.93, 7.16], [3.5, 0.67, 9.7], [3.77, 2.56, 2.27]], "Sn": [[9.84, 9.85, 10.15], [9.72, 4.44, 0.12], [3.76, 5.02, 6.47]]}}, "density": {"method": "The volume that VASP's r²SCAN+rVV10 gave after the learned potential's quench.", "known_error": "It was 4% from the measured density (root mean square) in 45 oxide glasses and dense films.", "g_per_cm3": 6.5}, "thermal_conductivity": {"method": "Calculated by the harmonic theory of Allen and Feldman, in r²SCAN+rVV10 without spin, by our plane-wave PAW DFT code. That relaxed the cell's atoms again at its volume, to 0.003 eV/Å, and found its force constants by perturbation theory, at 500 eV and Γ. They were interpolated to 4×4×4 wavevectors, with the long-ranged forces of the Born charges. A mode's diffusivity sums its couplings to the others by the heat flux, and we gave that sum's delta function a Gaussian's standard deviation of 1 meV, which is four spacings of the lower half of the modes. The modes have Bose–Einstein statistics, and the structure is frozen at every temperature. Anharmonicity, the long free paths of sound waves, any electrons' heat and a film's interfaces are left out.", "known_error": "It usually reads low, and it failed its check on films. For about 55 bulk oxide glasses at room temperature, it gave a median 0.8 of the measured value, and 0.65 to 1.1 for eight in ten. About a quarter of those were measured as diffusivities, which we multiplied by our own heat capacities. For 19 oxide and nitride films the median was 0.8 too, but that range was 0.5 to 1.6, and it predicted the changes between one laboratory's films no better than assuming none. In–Zn and In–Ga–Zn oxides read 0.45 to 0.75, and no oxide of Hf or Zr could be checked. Other temperatures are nearly unchecked, and the cold values can be much lower still, as Si₃N₄'s was at 100 K.", "at_300_k_w_per_m_k": 0.814, "along_x_y_and_z_at_300_k_w_per_m_k": [0.834, 0.779, 0.828], "by_temperature_w_per_m_k": {"100 K": 0.455, "150 K": 0.598, "200 K": 0.698, "250 K": 0.766, "300 K": 0.814, "400 K": 0.871, "500 K": 0.902, "600 K": 0.92}}, "dielectric_response": {"method": "Perturbation theory in r²SCAN+rVV10 by our DFT code, on a shifted 2×2×2 mesh, with the ions' part from the harmonic modes at Γ. One soft mode can dominate that part in a cell.", "known_error": "These weren't themselves checked against measurements. In 356 oxide cells both constants were a median 2% above those of a method in VASP, whose static constant erred by about 25% against measured oxides. That one was 1.6 to 1.8 times too high for five of nine films with much La or Zr, and only 0.4 to 0.6 of the four highest measured constants, those of Nb₂O₅, SrTa₂O₆, LaLuO₃ and a bismuth borate.", "electronic_dielectric_constant": 4.28, "static_dielectric_constant": 15.0, "mean_born_charges_e": {"Ga": 2.99, "In": 3.29, "O": -2.11, "Sn": 3.98}}, "notes_on_the_results": {"remarks": ["1 of the 6 melts showed Bragg peaks at first, and ended amorphous only when cooled again, faster."]}, "run_times": ["r²SCAN+rVV10 relaxation, perturbation theory with a field and Allen–Feldman sums in our DFT code (99 atoms): 552 s on 16 vCPUs (AMD EPYC)."]}